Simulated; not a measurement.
{"formula": "Fe2CrAl", "space_group": "Fm-3m", "property": "magnetic moments under pressure", "method": {"name": "r²SCAN, from cells of slightly less and more volume with the shape and atoms relaxed, at 0 K", "program": "dft", "known_error": "In our tests of r²SCAN on three strongly magnetic metals, the net moment's fall with pressure was within 12% of the measured one in two of them, but three times too small in YFe₂, and in 29 crystals whose d ln m/d ln V was 1 or more, another meta-GGA found no magnetic order in half, and typically differed by a factor of two in the rest."}, "notes": ["The remaining notes are on the crystal's structure and ground state.", "r²SCAN puts the magnetic metals Cr, Fe and Co too low in energy beside many of their compounds, so one that has been made can seem unstable, most of all where that element is among its competing phases.", "r²SCAN can give a metal moments that are too large, or that the real one lacks, and can choose the wrong order."], "caution": "Some of these results are doubtful; see the notes after them.", "structure": {"cell": {"a": 5.778}, "sites": [["Fe", "8c", 0.25, 0.25, 0.25], ["Cr", "4a", 0, 0, 0], ["Al", "4b", 0.5, 0.5, 0.5]], "relaxed_in": "r²SCAN", "starting_structure": "a calculated one from the Materials Project"}, "values": {"log_moment_slope_with_log_volume": 2.5, "hydrostatic_bulk_modulus_GPa": 124}, "ground_state": {"method": "r²SCAN", "program": "dft", "energy_above_hull_meV_per_atom": 176, "magnetic_order": "antiferromagnetic"}, "notes_on_the_results": {"notes": ["With 2% less and more volume (steps of 0.02 in ln V), and the shape and atoms relaxed, in the same magnetic order, the pressure changes by +2.53 and −2.42 GPa, which is a bulk modulus of 124 GPa.", "The integral of the spin density's size, which is 1.63 μB per atom, changes by −5.33% when squeezed and by +4.68% when stretched, so d ln m/d ln V is 2.50.", "Its elastic constants give a hydrostatic bulk modulus of 132 GPa instead, so the modulus and any slopes are rough.", "The remaining notes are on the crystal's structure and ground state.", "In its magnetic order, a distortion strains the crystal by up to 0.6% and shifts atoms by up to 0.06 Å, which is averaged out in the structure that is given."]}, "run_times": {"this_property": ["r²SCAN relaxation in a fixed cell, 5 runs (8 atoms, 864 k-points, spin-polarised): from 13 s to 17 s (both of those: 3 steps) on 16 vCPUs (AMD EPYC), summing to 76 s."]}}